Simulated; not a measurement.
{"formula": "CrP4", "space_group": "C2/c", "property": "relaxed structure and ground state", "method": {"name": "vdW-DF-cx", "program": "VASP 6.6.1", "in_general": "The crystal is relaxed with density functional theory in VASP, a plane-wave PAW code, using vdW-DF-cx, a nonlocal van der Waals functional, with spin. DFT starts from a learned potential's guess (PET-MAD or PET-OMat) where that lies near the starting structure, and from the starting structure too where the guess goes far. A few collinear magnetic orders are tried wherever a moment survives, and the relaxation keeps the starting symmetry unless such an order lowers it. All this is at 0 K, for perfectly ordered crystals, without zero-point energy, spin–orbit coupling or a Hubbard U. VASP gives the energies, forces and stresses, and our own optimiser moves the atoms and the cell, with the stress corrected for the finite cutoff."}, "structure": {"cell": {"a": 5.174, "b": 10.684, "c": 5.651, "beta": 110.18}, "sites": [["Cr", "4e", 0, 0.0588, 0.25], ["P", "8f", 0.227, 0.2835, 0.8081], ["P", "8f", 0.2281, 0.4099, 0.3248]], "relaxed_in": "vdW-DF-cx", "starting_structure": "a calculated one from the Materials Project", "before_relaxation": {"space_group": "C2/c", "cell": {"a": 5.174, "b": 10.696, "c": 5.725, "beta": 110.62}, "sites": [["Cr", "4e", 0, 0.061, 0.25], ["P", "8f", 0.2263, 0.2801, 0.8097], ["P", "8f", 0.2274, 0.4114, 0.3226]]}}, "values": {"volume_Å3_per_atom": 14.66, "density_g_per_cm3": 3.98, "formation_energy_eV_per_atom": -0.35, "band_gap_eV": 0.0, "magnetic_order": "none"}, "notes_on_the_results": {"notes": ["Relaxed CrP₄: space group C2/c, 10 atoms in the primitive cell, 14.66 Å³ per atom, 3.98 g/cm³", "Neighbours: Cr has 6 P (2 at 2.26, 2 at 2.29 and 2 at 2.35 Å) [CrP₆ octahedron, angles 82 to 96°]. P1 has 3 P (1 at 2.21, 1 at 2.22 and 1 at 2.24 Å) and 1 Cr at 2.29 Å. P2 has 2 P at 2.22 and 2.24 Å and 2 Cr at 2.26 and 2.35 Å. The shortest Cr–Cr distance is 3.09 Å.", "Formation energy: −0.350 eV per atom, from antiferromagnetic bcc Cr (space group Im-3m) and black P (space group Cmce; measured enthalpies usually start from red P or else from white P, which lies higher).", "Magnetism: no moments. No lower state came from starting with parallel or opposed spins.", "Band gap (vdW-DF-cx): none, as the valence and conduction bands overlap, by at least 0.17 eV. The density of states at the Fermi level, averaged over about 0.1 eV, is 0.13 per eV per atom."]}, "run_times": {"this_calculation": ["VASP, vdW-DF-cx single point, 13 runs (10 atoms): from 47 s (36 k-points, spin-polarised, light settings) to 3.3 min (192 k-points, spin-polarised, light settings) on 16 vCPUs, summing to 24 min.", "VASP, vdW-DF-cx single point, 10 runs (20 atoms, spin-polarised, light settings): from 2.2 min to 4.7 min (both of those: 96 k-points) on 32 vCPUs, summing to 34 min.", "The learned potential PET-OMat, finite-difference Hessian to precondition DFT's relaxation, 3 runs: from 9 s (10 atoms) to 11 s (20 atoms) on 4 vCPUs (AMD EPYC), summing to 31 s.", "VASP, vdW-DF-cx relaxation (10 atoms, 180 k-points, 6 steps): 5.8 min on 16 vCPUs (AMD EPYC).", "VASP, vdW-DF-cx relaxation, 2 runs (20 atoms, 60 k-points, spin-polarised, 8 steps): 22 to 23 min each on 32 vCPUs (Intel Xeon).", "VASP, vdW-DF-cx single point with band energies (10 atoms, 320 k-points, bands at 1,152 k-points): 9.2 min on 16 vCPUs (AMD EPYC).", "Together these used 52 vCPU-hours."]}}